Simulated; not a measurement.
{"formula": "Zn2V3O8", "space_group": "C2/m", "property": "vacancy", "of": {"defect": "O vacancy", "charge": 0}, "method": {"name": "r²SCAN+U (U = 1 eV on V) supercell, relaxed in a fixed cell", "program": "dft", "known_error": ""}, "notes": ["Only the neutral defect was calculated, though in a crystal with a gap a charged one may cost less.", "An element's sites are numbered in the order in which the structure lists them.", "The remaining notes are on the crystal's structure and ground state.", "r²SCAN+U can choose the wrong magnetic order, or give one to a crystal that really has none.", "A U can give moments to a compound with one d electron that really has none, as it does the metal SrVO₃, and VO₂, whose ions really pair."], "caution": "The crystal's structure or ground state is in some doubt; see the notes after the results.", "values": {"formation_energy_with_its_atom_put_in_its_element_eV": null, "element_as": null, "change_of_net_moment_muB": null}, "structure": {"cell": {"a": 9.859, "b": 5.848, "c": 4.905, "beta": 102.15}, "sites": [["Zn", "4i", 0.2892, 0, 0.9081], ["V", "2a", 0, 0, 0], ["V", "4h", 0, 0.2655, 0.5], ["O", "4i", 0.0997, 0, 0.356], ["O", "4i", 0.3948, 0, 0.6152], ["O", "8j", 0.1189, 0.2281, 0.8552]], "relaxed_in": "r²SCAN+U (U = 1 eV on V)", "starting_structure": "a calculated one from the Alexandria database"}, "ground_state": {"method": "r²SCAN+U", "program": "dft", "energy_above_hull_meV_per_atom": 46, "magnetic_order": "antiferromagnetic"}, "notes_on_the_results": {"notes": ["Its energy isn't settled. It changes how the orbitals are filled over 5.0 Å away, so the supercell has left the crystal's state. In a supercell of 104 atoms that repeats every 10.4 Å, the calculation gave 3.71 eV for the vacancy on O3, against O₂'s fitted energy. The cell's net moment changed by 2.00 μB. A lone vacancy's energy in this crystal may be very different, so nothing here counts as a value. A learned potential (PET-OMat) gave DFT its first guess.", "The remaining notes are on the crystal's structure and ground state.", "Another structure of this formula, one from the Materials Project in space group P31c, lies 18 meV per atom below the crystal."]}, "run_times": {"this_property": ["The learned potential PET-OMat, relaxations of a supercell with a vacancy (103 atoms, 4 defect positions): 1.8 min on 16 vCPUs (AMD EPYC).", "r²SCAN+U relaxation in a fixed cell, 14 runs (8 k-points, spin-polarised): from 3.4 min (103 atoms, 6 steps) to 25 min (103 atoms, 39 steps) on 16 vCPUs (AMD EPYC), summing to 1.9 h.", "r²SCAN+U single point, 4 runs (spin-polarised): from 9 s (26 atoms, 32 k-points) to 2.6 min (103 atoms, 18 k-points) on 16 vCPUs (AMD EPYC), summing to 5.5 min.", "Together these used 33 vCPU-hours.", "Its runs, timed or not, include those on the perfect crystal, but not any shared ones behind its element's energy."]}}